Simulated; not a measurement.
{"step": "Cu(iPr-amd)* → Cu* + iPr-amd*", "covered_by": "H*, 30 in the cell, or 16.4 a nm²", "abbreviations": {"iPr-amd": "N,N'-diisopropylacetamidinate, C8H17N2"}, "face": "θ-CuAl₂(001)", "about": "Part of a network of reactions for the thermal atomic layer deposition of CuAl2 on itself. The slab was cut from the crystal at rev-vdW-DF2's lattice (a = 6.044, c = 4.870 Å), and is 7.1 Å thick, with its lowest 55% of atoms held and Al outermost. In rev-vdW-DF2 it had the lowest surface energy of 29 endings of 9 low-index faces that aren't polar, each in its smallest cell, at chemical potentials midway between those of the film's equilibria with its two neighbouring solids. In rev-vdW-DF2's tests of this slab with Cl, CO and an adatom, a finer k-mesh than the energies' moved an energy of adsorption by up to 0.07 eV (5.8%), a wider cell (where the site was the same) by 0.02 eV (1.8%), and more held layers by 0.10 eV (8.0%), where the percentages are of those energies' mean size. The film is taken to be this form of the crystal, though it may grow in another, or be amorphous.", "method": "Plane-wave PAW DFT in our DFT code. rev-vdW-DF2 made the structures and vibrations, from starts that learned potentials proposed, and r²SCAN+rVV10, optB88-vdW and RPBE are single points on those structures. optB88-vdW is close kin to rev-vdW-DF2, so their agreement shows little. RPBE has no dispersion, so it binds large fragments too weakly, to the slab and to each other. A star marks what is adsorbed. Energies are electronic, with no zero-point energy unless they say so. PET-MAD ran with D3 dispersion. The slab is Al80Cu30, with its lowest 60 atoms held, in a cell of 1.83 nm² by 25 Å, with a dipole correction. Its k-mesh is 2×2 shifted for structures and 3×3 for energies, which are extrapolated from a Gaussian smearing of 0.2 eV. Each energy had a search for lower electronic states. rev-vdW-DF2's also tested for a magnet, and the other methods have spin only where it found one. In a bond or a structure the slab's atoms are marked (s) and the layer's (l), and z is from the slab's highest atom under the layer alone. Atoms count as bonded within 1.22 times the sum of their covalent radii plus 0.1 Å, and hollows of different stacking aren't told apart. Wavenumbers are with the slab held still, so by the reduced mass the stretch of a bond to one of its atoms is too low, by up to about half where that atom is much the lighter. The layer is held still too, so the stretch of a heavy atom's bond to one of its light atoms can be several times too low. The layer's copies are spectators, and whatever the equation names is added to them. Every structure has that same count, which stay whole on the slab but are arranged anew, and its energy is taken against the layer alone, as its own search arranged it, which needn't be the lowest way. What is added can squeeze the spectators into the rest of a small cell, which can cost more than on a wide face at this coverage. Only a metal atom that is added, bare or in a complex, may bond to spectators, and not if one of its ligands is their like. Any other bond to one counts as another species, and so as another step. Whether such a layer would form, or last at a process's temperature, isn't tested here. Each reactant and product is at its lowest found, in a cell of its own with the whole layer. But Cu(iPr-amd)* was sought by landing the free molecule, so a lower form may lie behind a barrier. A path may pass through such a form, and the values still count from the given one.", "the_layer_alone_in_rev-vdW-DF2": {"copies_by_their_bonds": {"H to 1 Al": 14, "H to 2 Al": 14, "H to 1 Al and 1 Cu": 2}, "copies_under_a_slab_atom": 4, "it_rebuilds_the_face": "It moves atoms of the slab by up to about 1.4 Å."}, "search": "The learned potential PET-MAD began 32 scans, tried tops in 64 further arrangements of the spectators, and refined the lowest. DFT tried 2 of its lowest paths, and a lower one may exist. Moves between sites, of the spectators too, are taken to be faster than the step.", "known_errors": ["Against 15 barriers of small molecules on Ru, Rh, Ir and NiAl, derived from measurements (three are those of functionals that match molecular beams, one of them RPBE), the mean absolute error was 0.41 eV (46% of the mean size) in rev-vdW-DF2, 0.50 (55%) in r²SCAN+rVV10, 0.35 (39%) in optB88-vdW and 0.16 (18%) in RPBE. On average rev-vdW-DF2 put the 7 from the gas 0.56 eV (77%) too low, the 5 splittings on the surface 0.29 eV (31%) too low and the 3 recombinations 0.28 eV (22%) too high. In rev-vdW-DF2, 29 differences between them of over 0.2 eV (0.87 on average) were 58% off, and 86% had the right sign. So rev-vdW-DF2 missed our pass mark (0.2 eV and 25%, with differences under 50% off and 85% right in sign). RPBE met it. Trends between faces are barely tested. No measured case had a halogen, a precursor or a large ligand, or was on Mo or a silicide.", "In all 26 whole reactions that were checked against tabulated enthalpies (of metal halides, carbonyls and RuO₄), all four methods put the way from the gaseous precursor to the film too far uphill, by a mean 1.6 to 1.9 eV a molecule (47% to 57% of the mean size). Their spread doesn't show this error, and how it's shared among the steps is unknown.", "That check is of clean faces. Among spectators only two values were checked, water's binding among O on Ru and CO's barrier to burning among O on Rh (with 0.44 of a layer, against the measured 0.5), and the mean absolute error was 0.18 eV (20% of the mean size) in rev-vdW-DF2, 0.33 (37%) in r²SCAN+rVV10, 0.18 (21%) in optB88-vdW and 0.27 (30%) in RPBE. These are too few for a pass.", "A lower arrangement may exist. A fragment that is no step's reactant has seldom had such a start.", "Of 161 random states and tops on covered faces, a search twice as long from another seed found one lower by over 0.1 eV for 29 (18%), by 1.12 eV at most, and only a higher one for 25. It found one for 1 of the 2 that had none.", "In 14 random cases with no spin in the narrower cells, VASP's r²SCAN+rVV10 gave the saddles' heights over their two ends within 0.008 eV of this program's on average (1.0% of their mean size), and 0.04 eV at worst."], "outcome": "On the lowest proposed path DFT found no saddle, and its start relaxed straight to the products. The top is no stationary point: DFT relaxed it with its reacting coordinates held where PET-MAD's path was highest, and with springs on any other bond within the adsorbate that was about to part.", "top_above_the_reactants_eV": {"covered": {"rev-vdW-DF2": 1.5, "r²SCAN+rVV10": 0.97, "optB88-vdW": 1.73, "RPBE": 1.94, "range": "0.97 eV, 63% of their mean size (0.76 eV without RPBE)"}, "clean": {"rev-vdW-DF2": 0.62, "r²SCAN+rVV10": 0.74, "optB88-vdW": 0.57, "RPBE": 0.77}}, "top_above_the_free_molecule_eV": {"covered": {"rev-vdW-DF2": -2.67, "r²SCAN+rVV10": -3.51, "optB88-vdW": -2.6, "RPBE": -0.4, "range": "3.11 eV, 136% of their mean size (0.91 eV without RPBE)", "signs": "agree"}, "clean": {"rev-vdW-DF2": -3.7, "r²SCAN+rVV10": -3.94, "optB88-vdW": -3.86, "RPBE": -2.1}}, "rates": {"about": "By transition-state theory, at kT/h over the highest in free energy of the top and the two sides, with no tunnelling, diffusion or count of equivalent paths. Where two fragments meet, a constant is per site, and is to be multiplied by both coverages. The adsorbate's atoms vibrate harmonically on a rigid slab, with imaginary modes and those under 50 cm⁻¹ raised to that, which understates the entropy of what is loosely bound. They leave out the layer's own vibrations and the entropy of its arrangements. The products apart have no energy here, so no rise to them is counted.", "°C": [200, 300, 400], "forward": {"rev-vdW-DF2_zero_point_change_to_the_top_eV": -0.02, "rev-vdW-DF2_prefactor_over_the_top_at_300_°C_per_s": "7.0e+11", "log10_rate_constant_per_s": {"rev-vdW-DF2": [-4.0, -1.2, 0.7], "r²SCAN+rVV10": [1.7, 3.5, 4.7], "optB88-vdW": [-6.5, -3.3, -1.0], "RPBE": [-8.7, -5.1, -2.6], "range": [10.4, 8.6, 7.3], "range_without_RPBE": [8.2, 6.8, 5.7]}}, "from_the_gas": {"about": "Of an ideal gas that is trapped at every collision, and then either leaves or takes this step, on 15 sites a nm². It assumes a free way to where the path begins, which may be a ready hole in the layer, so the real chance may be orders of magnitude lower.", "collisions_per_site_and_s_at_10_Pa": [5600.0, 5100.0, 4700.0], "log10_chance_per_collision_if_the_way_in_is_free": {"rev-vdW-DF2": [0.0, 0.0, 0.0], "r²SCAN+rVV10": [0.0, 0.0, 0.0], "optB88-vdW": [0.0, 0.0, 0.0], "RPBE": [-5.3, -5.7, -6.1], "range": [5.3, 5.7, 6.1], "range_without_RPBE": [0.0, 0.0, 0.0]}}}, "in_rev-vdW-DF2": {"apart": {"Cu(iPr-amd)*": "Cu to 4 Al and 1 Cu; N to 1 Al; Cu to a spectator's H (×2)"}, "along_the_path": {"top": {"eV_against_the_top_on_the_structures_mesh": 0.0, "parting_Cu1–N18_Å": 2.32, "bonded": "Cu to 3 Al; N to 1 Al (×2); Cu to a spectator's H (×2)"}, "after": {"eV_against_the_top_on_the_structures_mesh": -0.51, "parting_Cu1–N18_Å": 3.62, "bonded": "Cu to 3 Al; N to 1 Al (×2); Cu to a spectator's H (×3)"}}, "at_the_top": {"bonds_to_the_slab_Å": {"Cu1–Al(s)": [2.36, 2.45, 2.78], "N7–Al(s)": [1.97], "N18–Al(s)": [1.98]}, "own_bonds_Å": {"C2–C6": 1.51, "C6–N7": 1.33, "N7–C8": 1.51, "C8–C10": 1.53, "C8–C14": 1.53, "Cu1–N18": 2.32, "C6–N18": 1.38, "N18–C19": 1.52, "C19–C21": 1.53, "C19–C25": 1.54}, "bader_charge_e": "not given, as its basins were doubtful", "work_function_eV": {"the_layer_alone": 5.38, "with_it": 4.16}, "wavenumbers_cm-1": "21 46 70 84 93 111 144 157 163 169 172 173 192 213 217 241 242 267 316 322 346 387 396 431 438 488 564 605 704 757 799 864 894 894 908 924 934 977 1000 1017 1094 1105 1115 1120 1139 1154 1275 1293 1294 1346 1352 1356 1360 1371 1379 1395 1412 1415 1423 1429 1434 1434 1444 1452 1459 1466 1495 2899 2921 2931 2945 2948 2950 2987 2990 2992 3011 3013 3013 3028 3030 3034 3043 3151", "to_the_nearest_spectators_Å": ["Cu1–H(l) 1.61", "Cu1–H(l) 1.63", "H9–H(l) 2.01"], "structure_Å": "Cu1 0.00 0.00 0.92; C2 2.91 -0.09 3.45; H3 3.23 -1.05 3.87; H4 3.50 0.69 3.91; H5 1.86 0.06 3.74; C6 3.02 -0.10 1.95; N7 3.92 0.65 1.32; C8 4.89 1.52 2.08; H9 5.53 1.93 1.27; C10 5.87 0.76 2.98; H11 6.73 1.41 3.17; H12 5.45 0.46 3.95; H13 6.24 -0.14 2.46; C14 4.24 2.76 2.70; H15 3.62 3.28 1.95; H16 3.60 2.54 3.57; H17 5.02 3.46 3.01; N18 2.12 -0.88 1.27; C19 1.69 -2.21 1.88; H20 1.09 -2.66 1.07; C21 2.87 -3.16 2.11; H22 3.48 -3.28 1.20; H23 3.55 -2.83 2.90; H24 2.49 -4.15 2.39; C25 0.76 -2.18 3.10; H26 0.04 -1.33 3.05; H27 0.16 -3.10 3.10; H28 1.29 -2.13 4.05; Al(s) -0.96 -1.25 -0.95; Al(s) 2.08 -0.88 -0.71; Al(s) 0.01 1.33 -1.03; Al(s) 4.36 0.84 -0.59; H(l) 0.33 1.56 0.77; H(l) -0.86 -1.38 0.82; H(l) 4.85 2.53 -0.52"}}, "doubts": ["The barrier to getting through the layer from the gas has no estimate here, and may be what limits this step.", "Some of these results are doubtful; see the notes after them."], "notes_on_the_results": {"doubts": ["Cu(iPr-amd)*, with the layer, moves an atom of the slab by about 1.49 Å, so it doesn't simply lie on the face as that was cut.", "The top, with the layer, moves an atom of the slab by about 1.41 Å, so it doesn't simply lie on the face as that was cut."]}, "run_times": ["a search for a fragment's layers with the learned potential PET-MAD (153 atoms): 3,264 s on 16 vCPUs (AMD EPYC).", "anneals by molecular dynamics, and relaxations with a learned potential, and not DFT (140 atoms): 100 s on one shared H100.", "relaxations with a learned potential, and not DFT (140 atoms): 2 s on one shared H100.", "rev-vdW-DF2 relaxation of a slab in our DFT code, 5 runs (140 atoms): 81 to 233 s each on 16 vCPUs (AMD EPYC, Intel Xeon).", "rev-vdW-DF2 single point on a slab in our DFT code, with a search for lower electronic states, 4 runs (140 to 168 atoms): 32 to 501 s each on 16 vCPUs (AMD EPYC, Intel Xeon).", "a search for a fragment's poses with the learned potential PET-MAD (138 atoms): 2,123 s on 16 vCPUs (Intel Xeon).", "a search for a step's saddles with the learned potential PET-MAD, 2 runs (138 to 168 atoms): 2,703 to 4,334 s each on 16 vCPUs (Intel Xeon).", "a search for a fragment's poses among spectators with the learned potential PET-MAD (168 atoms): 3,041 s on 16 vCPUs (AMD EPYC).", "rev-vdW-DF2 search for a saddle and its ends in our DFT code, with the learned potential PET-MAD choosing the steps (168 atoms): 1,330 s on 16 vCPUs (AMD EPYC).", "r²SCAN+rVV10 single point on a slab in our DFT code, with a search for lower electronic states, 2 runs (140 to 168 atoms): 163 to 470 s each on 16 vCPUs (AMD EPYC, Intel Xeon).", "optB88-vdW single point on a slab in our DFT code, with a search for lower electronic states, 2 runs (140 to 168 atoms): 125 to 181 s each on 16 vCPUs (Intel Xeon).", "RPBE single point on a slab in our DFT code, with a search for lower electronic states, 2 runs (140 to 168 atoms): 58 to 74 s each on 16 vCPUs (AMD EPYC).", "rev-vdW-DF2 force constants of an adsorbate by finite differences in our DFT code, 5 runs (168 atoms): 766 to 3,063 s each on 16 vCPUs (AMD EPYC, Intel Xeon)."]}